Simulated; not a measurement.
{"formula": "MgCO3", "space_group": "P321", "property": "Bader charges", "method": {"name": "r²SCAN, with Bader's analysis of the density", "program": "our DFT code", "known_error": "In our tests on over 100 crystals, our DFT code's and VASP's mean charges of an element differed by 0.01 e in the median, and by about 0.3 e at most, in perchlorates, where our DFT code's match a calculation with all the electrons."}, "notes": ["A Bader charge is not an oxidation state: in a salt it's usually smaller, and in an alloy it also counts how the atoms share the space.", "Our own script averages the atoms' charges, and gives any maximum of the density on a bond between two like atoms of a non-metal or metalloid to those atoms.", "The remaining notes are on the crystal's structure and ground state.", "The gap in r²SCAN is typically 20 to 30% too narrow, by our tests."], "values": {"mean_charges_e": {"Mg": 1.78, "C": 2.39, "O": -1.39}, "mean_basin_volumes_Å3": {"Mg": 4.9, "C": 2.8, "O": 13.1}}, "structure": {"cell": {"a": 4.62, "c": 7.644}, "sites": [["Mg", "1a", 0, 0, 0], ["Mg", "2d", "1/3", "2/3", 0.3366], ["C", "1b", 0, 0, 0.5], ["C", "2d", "1/3", "2/3", 0.8262], ["O", "3f", 0.7221, 0, 0.5], ["O", "6g", 0.0566, 0.3875, 0.8266]], "relaxed_in": "r²SCAN", "starting_structure": "a guess, made by putting other elements into another crystal's structure, and relaxing or resizing it with learned potentials"}, "ground_state": {"method": "r²SCAN", "program": "our DFT code", "energy_above_hull_meV_per_atom": 28, "magnetic_order": "none"}, "notes_on_the_results": {"notes": ["The remaining notes are on the crystal's structure and ground state.", "The crystal lies 28 meV per atom above another structure of this formula, a measured one (COD 9000971) in space group R-3c."]}, "run_times": {"this_property": ["Our DFT code, r²SCAN single point with Bader charges (15 atoms, 320 k-points): 15 s on 4 vCPUs (AMD EPYC)."]}}